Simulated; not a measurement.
{"formula": "MgPt5P", "space_group": "P4/mmm", "property": "orbital make-up of the electronic states", "method": {"name": "r²SCAN, with Löwdin's projections of the states", "program": "our DFT code", "known_error": "In our tests on 61 crystals, our DFT code and VASP agreed within 0.05 eV on a centre and 1 point on a share nine times in ten, but another choice of orbitals often changes a share by 10 to 60% of itself, and typically moves a centre by 0.1 eV, or by 0.3 for an early metal's d and 0.7 for a metal's p."}, "notes": ["Our DFT code projects the states on free atoms' orbitals, made orthogonal by Löwdin's method, and our own script averages over energy, so counts and shares are approximate.", "A shell's centre is the mean energy of the middle 80% of its filled states, over all its element's atoms, and its marks are the means around their 10% and 90% points. Its count includes its share of the bonds, so a formally empty shell has one too.", "Energies are from the Fermi level, and states are counted down to −12 eV, or −17 for P 3p. A shell may have gaps between its marks, so its centre is a mean and needn't be a level. Weight in a distant band can pull a mark far out, and the centre too.", "Densities of states are of both spins, and are converged to about 5%, except beside narrow peaks and in dips. Those at the Fermi level are averaged over about 0.1 eV, so beside a steep edge they take in its tail.", "The rest of the states lies in shells that aren't named, such as most elements' outer s, or in no orbital, as between the atoms. Most metals' empty p shells aren't projected on, so their neighbours' counts and shares take in part of that weight.", "These states are calculated without spin–orbit coupling, which would split Pt 5d."], "values": {"filled_shells": {"Pt 5d": {"electrons_per_atom": 9.0, "centre_eV": -3.35, "lower_mark_eV": -5.9, "upper_mark_eV": -1.1}, "P 3p": {"electrons_per_atom": 3.5, "centre_eV": -6.07, "lower_mark_eV": -8.1, "upper_mark_eV": -1.4}}, "states_at_the_fermi_level_per_eV_per_atom": 0.39, "mean_states_per_eV_per_atom_in_ranges_from_the_fermi_level": {"−1.5 to 0 eV": 0.81, "−0.3 to 0 eV": 0.49, "0 to 0.3 eV": 0.27, "0 to 1.5 eV": 0.24}, "shares_at_the_fermi_level_percent": {"Pt 5d": 81, "P 3p": 5, "the rest": 15}, "states_at_the_fermi_level_per_eV_per_atom_of_its_element": {"Pt 5d": 0.44, "P 3p": 0.13}}, "structure": {"cell": {"a": 3.909, "c": 6.96}, "sites": [["Mg", "1a", 0, 0, 0], ["Pt", "1c", 0.5, 0.5, 0], ["Pt", "4i", 0, 0.5, 0.2921], ["P", "1d", 0.5, 0.5, 0.5]], "relaxed_in": "r²SCAN", "starting_structure": "a calculated one from the Materials Project"}, "ground_state": {"method": "r²SCAN", "program": "our DFT code", "energy_above_hull_meV_per_atom": 0, "magnetic_order": "none"}, "notes_on_the_results": {"notes": ["Within 1.5 eV of the Fermi level the density of states, per eV and atom and averaged over about 0.1 eV, is highest (1.68) at the lower end of that range. Within 1.5 eV of the Fermi level it is lowest (0.12) at +0.60 eV."]}, "run_times": {"this_property": ["Our DFT code, r²SCAN single point with density of states (7 atoms, 405 k-points, 2,890-point k-mesh for the density of states): 20 s on 4 vCPUs (AMD EPYC)."]}}